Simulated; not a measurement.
{"formula": "MgZrIrAl", "space_group": "F-43m", "property": "piezoelectric response", "method": {"name": "r²SCAN, from the Berry phases and stresses of strained cells, the Born charges and the vibrations at Γ, at 0 K", "program": "dft", "known_error": "In our tests of r²SCAN on three crystals like wurtzite, d₃₃ was 2 to 20% from the measured one, and a soft crystal's coefficients, or those whose electrons' and atoms' parts largely cancel, can be much further off."}, "notes": ["The coefficients are the independent ones of one domain, in Voigt's notation, with x along a and y in the plane of a and b. e is for a held strain, and d for a free crystal. Both change sign in the inverted crystal.", "The values leave out spin–orbit coupling.", "The remaining notes are on the crystal's structure and ground state.", "In an intermetallic compound, boride, carbide or silicide of a transition metal, the gap in r²SCAN can be too wide as well as too narrow."], "structure": {"cell": {"a": 6.422}, "sites": [["Mg", "4a", 0, 0, 0], ["Zr", "4c", 0.25, 0.25, 0.25], ["Ir", "4b", 0.5, 0.5, 0.5], ["Al", "4d", 0.75, 0.75, 0.75]], "relaxed_in": "r²SCAN", "starting_structure": "a calculated one from the Open Quantum Materials Database"}, "values": {"largest_longitudinal_e_C_per_m2": 1.48, "largest_longitudinal_d_pC_per_N": 7.2, "largest_shear_d_pC_per_N": 12.5, "size_of_hydrostatic_d_pC_per_N": 0.0, "largest_longitudinal_g_mV_m_per_N": 21.8, "largest_thickness_coupling_k2_percent": 2.4, "largest_shear_thickness_coupling_k2_percent": 4.8, "largest_clamped_film_e31f_C_per_m2": 1.28, "largest_harvesting_figure_GPa": 5.2, "e_C_per_m2": {"e14": 1.28}, "d_pC_per_N": {"d14": 12.5}, "elastic_constants_GPa": {"C11": 199, "C12": 126, "C44": 102}}, "ground_state": {"method": "r²SCAN", "program": "dft", "energy_above_hull_meV_per_atom": 53, "magnetic_order": "none"}, "notes_on_the_results": {"notes": ["The longitudinal e is largest in size along [111], at +1.48 C/m². Of that, −0.01 comes from the electrons with the atoms held, and +1.49 from the atoms' shifts, to which the vibration at 150 cm⁻¹ (41% Ir, 26% Zr, 21% Mg and 12% Al, by kinetic energy) gives +1.19.", "A plate's most nearly longitudinal thickness vibration has a coupling k² of up to 2.4%, with the plate's normal along [111]. Along it, the static permittivity with the cell held is 35.5, and the stiffness against stretching is 287 GPa. A shear thickness vibration's k² is up to 4.8%, with the normal along [110]. Its motion is along (x, y, z) = (0.00, 0.00, 1.00), with an e of 1.28 C/m² in size and a stiffness at zero field of 102 GPa. The static permittivity along that normal is 35.5.", "In a film that its substrate holds in the plane, the transverse coefficient e₃₁,f, which is the charge on its faces for a stretch in the plane, is up to 1.28 C/m² in size, with the film's normal along [001]. With that normal, e₃₁,f is −1.28 C/m² for a stretch along (x, y, z) = (0.71, −0.71, 0.00), against +1.28 for one across that. Of the −1.28, +0.01 comes from the electrons with the atoms held, and −1.29 from the atoms' shifts, to which the vibration at 150 cm⁻¹ (41% Ir, 26% Zr, 21% Mg and 12% Al, by kinetic energy) gives −1.03. The harvesting figure e₃₁,f²/ε is up to 5.2 GPa, with the normal along [001], where the film's relative permittivity is 35.5.", "In size, the largest longitudinal d is 7.2 pC/N, along [111]. The largest voltage coefficient g of a plate with electrodes on its faces, which is d over the free crystal's permittivity, both along its normal, is 21.8 mV m/N, along [111]. The largest shear coefficient of any cut is 12.5 pC/N in size, with the field along [001], and the shear in the plane normal to the field. The crystal isn't polar, so an equal pressure on all sides gives no polarisation."]}, "run_times": {"this_property": ["r²SCAN DFPT Γ-point phonons, permittivity and Born charges with their ground state (4 atoms, 6×6×6 k-mesh, further k-points of its own for the field's response): 13 s on 4 vCPUs (AMD EPYC).", "r²SCAN single point with Berry-phase polarisation, 3 runs (4 atoms, 8×8×8 k-mesh): 10 to 16 s each on 4 vCPUs (Intel Xeon), summing to 42 s.", "Together these used 3.7 vCPU-minutes."]}}